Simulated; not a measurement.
{"formula": "NbHSeS", "space_group": "R3m", "property": "band gap", "method": {"name": "HSE06, without phonons or spin–orbit coupling, but for the values that name the coupling", "program": "dft", "known_error": "In our tests on 150 semiconductors to which it gave 1 to 4 eV, HSE06 missed the measured gap by 0.3 eV on average, and was up to about 1 eV too narrow in ionic ones."}, "notes": ["HSE06's band edges were sought on its k-mesh, at points where the ground state's bands lie at or near their edges, and where its own levels pointed to a narrower gap. So a place that symmetry doesn't fix is usually taken from those bands, and is only rough.", "In our tests on 16 gaps under 4 eV, HSE06 with the coupling was 0.2 eV narrower than measured on average, and it can be 1 eV narrower in an ionic crystal.", "Coordinates of k are in the reciprocal axes of the conventional cell."], "values": {"band_gap_eV": 2.12, "gap_type": "indirect", "valence_top_at": "near k = (0, 0.07, 1.47)", "conduction_bottom_at": "near k = (0.18, 0.18, 0)", "least_direct_gap_eV": 2.64, "least_direct_gap_at": "zone-boundary point k = (0, 0, 1.5)", "band_gap_with_spin_orbit_eV": 2.05}, "structure": {"cell": {"a": 3.377, "c": 19.512}, "sites": [["Nb", "3a", 0, 0, 0], ["H", "3a", 0, 0, 0.3368], ["Se", "3a", 0, 0, 0.7581], ["S", "3a", 0, 0, 0.5846]], "relaxed_in": "r²SCAN+rVV10", "starting_structure": "a calculated one from the Alexandria database"}, "ground_state": {"method": "r²SCAN+rVV10", "program": "dft", "energy_above_hull_meV_per_atom": 0, "band_gap_eV": 1.67, "magnetic_order": "none"}, "notes_on_the_results": {"notes": ["The gap with spin–orbit coupling is HSE06's, less the 0.07 eV that the coupling takes from the gap in r²SCAN on this structure."]}, "run_times": {"this_property": ["HSE06 single point with band energies (4 atoms, 196 k-points, bands at 4 k-points): 18 s on 16 vCPUs (Intel Xeon).", "r²SCAN single point, 2 runs (4 atoms): 4 s (196 k-points) and 4 s (722 k-points) on 4 vCPUs (AMD EPYC).", "r²SCAN single point with band energies, 3 runs (4 atoms, 196 k-points): from 3 s (bands at 11 k-points) to 5 s (bands at 100 k-points) on 4 vCPUs (AMD EPYC), summing to 12 s.", "r²SCAN+SOC single point with band energies (4 atoms, 196 k-points, with a search for the band edges over many further k-points): 12 s on 4 vCPUs (AMD EPYC).", "Together these used 6.9 vCPU-minutes.", "Of these, the runs added for a study of the band edges with spin–orbit coupling (methods run: r²SCAN, r²SCAN+SOC) used 2.1 vCPU-minutes.", "A calculation may also rest on runs that weren't added for it."]}}